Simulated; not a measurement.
{"formula": "CuNpF6", "space_group": "P-1", "property": "magnetic ground state among collinear orders", "method": {"name": "r²SCAN", "program": "dft", "known_error": "On compounds of Ce, Yb and the actinides in our tests, it told rightly whether a magnet has a net moment or is an antiferromagnet in 29 of 41, and gave moments to 30 of 43 that have no magnetic order."}, "notes": ["The moments are spins alone, and a site's is that within a sphere whose radius is about 0.4 of its atom's shortest bond.", "A label such as F2 counts that element's sites, in the structure's order.", "The values with spin–orbit coupling rest on a further run, with no atom moved and the spins started along c. All the others leave it out. A small change in an actinide's spin doesn't show that the coupling matters little.", "A partly filled 5f shell has several states in r²SCAN, and a calculation can end in one that is up to 0.1 eV per atom above the lowest, with another gap and another ranking of the magnetic orders. An order of the 5f electrons can distort a crystal far more here than it really does: in our tests it strained a cubic one by 3.5%.", "The moments on neptunium are the spins alone, without the orbital moment, which opposes the spin and is usually as large or larger. The real moments on neptunium, and their order, may be quite different, or they may vanish.", "r²SCAN puts the filled 5f levels of neptunium too high and the empty ones too low, so the real gap may be much wider than r²SCAN's, as it was by 1.5 to 2 eV in our tests of three dioxides.", "With spin–orbit coupling a gap in r²SCAN is usually too narrow, so it needn't be nearer the real one than the gap without."], "caution": "Some of these results are doubtful; see the notes after them.", "values": {"magnetic_order": "ferrimagnetic", "kind_of_order_is_decided_in_this_method": true, "net_moment_μB_per_formula_unit": 2.0, "magnetisation_T": 0.2, "site_moments_μB": {"Cu": -0.77, "Np": 2.51, "F2": -0.05, "F1": -0.05}, "with_spin_orbit": {"sizes_of_spin_moments_μB": {"Cu": 0.76, "Np": 2.38}, "net_spin_moment_μB_per_formula_unit": 1.88}, "without_it_on_the_same_k_points": {"sizes_of_spin_moments_μB": {"Cu": 0.77, "Np": 2.51}, "net_spin_moment_μB_per_formula_unit": 2.0}, "list_of_orders": [{"order": "the ground state's order (spins opposed in all of the Cu–Np pairs at 3.85 Å, all at 4.06 Å and none of the Cu–Cu pairs at 5.15 Å)", "energy_meV_per_magnetic_atom": -15.2}, {"order": "spins opposed in all of the Cu–Np pairs at 3.85 Å, none at 4.06 Å and all of the Cu–Cu pairs at 5.15 Å", "energy_meV_per_magnetic_atom": -13.5}, {"order": "spins opposed in half of the Cu–Np pairs at 3.85 Å, none at 4.06 Å and all of the Cu–Cu pairs at 5.15 Å", "energy_meV_per_magnetic_atom": -7.5}, {"order": "parallel spins", "energy_meV_per_magnetic_atom": 0}]}, "structure": {"cell": {"a": 5.15, "b": 5.224, "c": 5.659, "alpha": 89.79, "beta": 64.18, "gamma": 63}, "sites": [["Cu", "1a", 0, 0, 0], ["Np", "1g", 0, 0.5, 0.5], ["F", "2i", 0.1287, 0.0995, 0.2421], ["F", "2i", 0.1463, 0.2304, 0.7677], ["F", "2i", 0.4995, 0.3999, 0.2561]], "relaxed_in": "r²SCAN", "starting_structure": "a calculated one from the Open Quantum Materials Database"}, "ground_state": {"method": "r²SCAN", "program": "dft", "energy_above_hull_meV_per_atom": 50}, "notes_on_the_results": {"notes": ["By their coarse meshes of k-points, the list's energies can be several meV off.", "The crystal's relaxation began in space group R-3 with 8 atoms in the primitive cell, and didn't keep that symmetry.", "Spins are opposed in all of the Cu–Np pairs at 3.85 Å and in all at 4.06 Å.", "This is the lowest state found from 22 collinear starts. The list's distances and energies, per Cu or Np atom, are from rougher runs with fewer k-points, on one structure close to the final one. The differences below zero are too small for those runs to tell, and the lowest had no final run. Some spins of a parallel start turned over by themselves, so there is no relaxed parallel state to compare with. The list leaves out further states, from −7.1 up.", "The starting structure's symmetry leaves electrons in a partly filled degenerate level, so strains that split it were tried too, and led to this state.", "The state that parallel spins led to gains 129 meV per Cu or Np atom on leaving the crystal's symmetry, under which the electrons share a degenerate level's orbitals equally. That comes from filling some of those orbitals rather than others, together with the distortion, and mostly from the filling if the atoms hardly move."]}}